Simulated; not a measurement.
{"formula": "Al2SnO5", "space_group": "Cmcm", "property": "electric field gradients and quadrupole couplings", "method": {"name": "r²SCAN", "program": "dft", "known_error": "In our tests on 74 crystals, 83 quadrupole couplings of various elements lay typically 10% from the measured ones, and within 25% four times in five, though small ones can be far off."}, "notes": ["The gradients are for atoms at rest. Vzz is the tensor's principal value of largest size. A coupling is the size of eQVzz/h, for the isotope's tabulated quadrupole moment Q (Stone, IAEA, INDC(NDS)-0833, 2021). A site's number counts its element's sites in the structure's order.", "Spin–orbit coupling is left out, which can move the gradients at and beside Sn. In our tests it moved some heavy elements' by next to nothing, and Bi's in Bi₂Se₃ by over half.", "The remaining notes are on the crystal's structure and ground state.", "The gap in r²SCAN is typically 20 to 30% too narrow, by our tests."], "values": {"sites": {"Al": {"Vzz_1e21_V_per_m2": 1.14, "asymmetry": 0.28, "Vzz_axis": "towards a neighbouring O", "isotope": "27Al", "quadrupole_coupling_size_MHz": 4.03, "highest_NQR_line_MHz": 1.19}, "Sn": {"Vzz_1e21_V_per_m2": 3.46, "asymmetry": 0.6}, "O1": {"Vzz_1e21_V_per_m2": 4.01, "asymmetry": 0.16, "isotope": "17O", "quadrupole_coupling_size_MHz": 2.48, "highest_NQR_line_MHz": 0.742}, "O2": {"Vzz_1e21_V_per_m2": 6.4, "asymmetry": 0.63, "isotope": "17O", "quadrupole_coupling_size_MHz": 3.96, "highest_NQR_line_MHz": 1.11}, "O3": {"Vzz_1e21_V_per_m2": -2.69, "asymmetry": 0.21, "isotope": "17O", "quadrupole_coupling_size_MHz": 1.66, "highest_NQR_line_MHz": 0.495}}}, "structure": {"cell": {"a": 3.637, "b": 9.571, "c": 10.057}, "sites": [["Al", "8f", 0, 0.1361, 0.0528], ["Sn", "4c", 0, 0.8133, 0.25], ["O", "4c", 0, 0.2226, 0.25], ["O", "8f", 0, 0.0435, 0.6097], ["O", "8f", 0, 0.3102, 0.5659]], "relaxed_in": "r²SCAN", "starting_structure": "a calculated one from the Alexandria database"}, "ground_state": {"method": "r²SCAN", "program": "dft", "energy_above_hull_meV_per_atom": 98, "magnetic_order": "none"}, "notes_on_the_results": {"notes": ["By Löwdin's projections, Al's p orbital along the axis of Vzz holds 0.39 electrons, and the two across it 0.41 each on average. These counts move charge from anions to cations, so they compare only between sites with like neighbours, and to about 0.03 electron. In our tests an imbalance of under 0.2 electron followed the gradient poorly."]}, "run_times": {"this_property": ["r²SCAN single point with electric field gradients (16 atoms, 240 k-points): 12 s on 4 vCPUs (AMD EPYC).", "r²SCAN single point (16 atoms, 240 k-points): 23 s on 4 vCPUs (AMD EPYC).", "Together these used 2.3 vCPU-minutes."]}}